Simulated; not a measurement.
{"material": "amorphous Lu₀.₇Y₀.₃O₁.₂₉N₀.₁₄ on GaN", "family": "amorphous insulators on GaN and silicon carbide", "design": {"channel": "GaN", "host": "Lu", "guest": "Y", "share": 0.3, "nitrogen": 0.1}, "what": "one periodic stack of amorphous Lu₀.₇Y₀.₃O₁.₂₉N₀.₁₄ and GaN(0001), with two interfaces", "formula": "Ga120Lu30Y13H18N127O63", "method": "Quenched from the melt with the learned potential PET-MAD, and partly relaxed in r²SCAN with the channel's inner planes held. The barriers use this stack's line-up, HSE06 edges for the channel, and dielectric-dependent PBE0 edges for the vibrating glass. The channel is two mirrored halves, whose backs are capped with hydrogen and face each other across a gap.", "check_against_measurements": {"summary": "Barriers for holes were compared with 18 photoemission values from three groups, mostly of simple oxides on GaN. A change of insulator within one group's values was 0.63 eV off, against 1.03 eV for predicting no change, but among the metal oxides alone it was hardly better than predicting no change. Barriers for electrons failed the same check (1.6 eV off, no better than no change), and oxynitrides, the interface's own dipole and the other properties are unchecked.", "properties": {"barrier for holes": {"bar": "missed, with an error in a change of 0.63 eV, where 0.5 was allowed and predicting no change gives 1.03", "least_change_taken_as_resolved": "0.65 eV"}}, "failed": {"barrier for electrons": "an error in a change of 1.63 eV, against a bar of 0.50 and 1.60 for predicting no change"}}, "known_limit": "Against 12 measured cases on GaN and SiC, ten of this method's conduction edges were within about 0.8 eV, as often high as low. MgO's was about 3 eV too low, and that of an oxide of Al and Ti 1.5 eV too high. So a change in the barrier for electrons between insulators was no better than predicting none.", "caveats": ["By our own rule, a cell is partly crystallised if its cations' strongest Bragg peak is over half a perfect crystal's. Glassy ones have 0.15 to 0.4 of it, and some lie between.", "The hybrid's gaps of these glasses can miss those of real films by about 2 eV either way. Silica's is 9.9 eV against a measured 8.9 (Afanas'ev and Stesmans, 2000), and MgO's barriers on GaN are 2.3 eV for holes and 0.1 for electrons, against a measured 1.2 and 2.8 (Supardan and colleagues, 2019)."], "quench_ps": 13.8, "partly_crystallised": false, "strongest_bragg_peak_of_the_cations": 0.248, "barriers_ev": {"electrons": 1.114, "holes": 0.04}, "r2scan_gap_at_one_k_point_ev": 0.99, "largest_force_left_ev_angstrom": 0.096, "structure_from_learned_potential": {"lattice_angstrom": [[9.567, 5.524, 0.0], [-9.567, 5.524, 0.0], [0.0, 0.0, 45.604]], "sites_fractional": [["Ga", 0.9997, 0.5044, 0.6156], ["Ga", 0.1607, 0.827, 0.6202], ["Ga", 0.0083, 0.0201, 0.6162], ["Ga", 0.1428, 0.3087, 0.6153], ["Ga", 0.3381, 0.6737, 0.6157], ["Ga", 0.3314, 0.171, 0.6136], ["Ga", 0.4888, 0.4946, 0.6142], ["Ga", 0.6721, 0.8405, 0.6149], ["Ga", 0.4979, 0.0045, 0.6052], ["Ga", 0.6772, 0.3409, 0.6134], ["Ga", 0.8197, 0.6681, 0.6155], ["Ga", 0.8271, 0.1616, 0.6218], ["N", 0.1693, 0.6699, 0.6019], ["N", 0.326, 0.9979, 0.6021], ["N", 0.172, 0.1682, 0.5972], ["N", 0.3184, 0.4934, 0.6031], ["N", 0.5037, 0.8382, 0.6001], ["N", 0.5039, 0.3348, 0.6013], ["N", 0.6537, 0.6662, 0.6006], ["N", 0.8344, 0.0052, 0.6014], ["N", 0.6683, 0.1696, 0.6006], ["N", 0.8373, 0.5108, 0.6003], ["N", 0.9969, 0.8393, 0.6044], ["N", 0.9877, 0.33, 0.6027], ["Ga", 0.1668, 0.6672, 0.559], ["Ga", 0.3288, 0.9991, 0.5577], ["Ga", 0.1665, 0.1667, 0.5562], ["Ga", 0.3302, 0.4983, 0.5591], ["Ga", 0.5008, 0.8314, 0.5569], ["Ga", 0.5006, 0.3336, 0.5581], ["Ga", 0.6654, 0.6667, 0.558], ["Ga", 0.8341, 0.0016, 0.5589], ["Ga", 0.6707, 0.1694, 0.5574], ["Ga", 0.8349, 0.5024, 0.558], ["Ga", 0.9998, 0.8348, 0.56], ["Ga", 0.9978, 0.3325, 0.5594], ["N", 0.0, 0.5, 0.5443], ["N", 0.1667, 0.8333, 0.5443], ["N", 0.0, 0.0, 0.5443], ["N", 0.1667, 0.3333, 0.5443], ["N", 0.3333, 0.6667, 0.5443], ["N", 0.3333, 0.1667, 0.5443], ["N", 0.5, 0.5, 0.5443], ["N", 0.6667, 0.8333, 0.5443], ["N", 0.5, 0.0, 0.5443], ["N", 0.6667, 0.3333, 0.5443], ["N", 0.8333, 0.6667, 0.5443], ["N", 0.8333, 0.1667, 0.5443], ["Ga", 0.0, 0.5, 0.5013], ["Ga", 0.1667, 0.8333, 0.5013], ["Ga", 0.0, 0.0, 0.5013], ["Ga", 0.1667, 0.3333, 0.5013], ["Ga", 0.3333, 0.6667, 0.5013], ["Ga", 0.3333, 0.1667, 0.5013], ["Ga", 0.5, 0.5, 0.5013], ["Ga", 0.6667, 0.8333, 0.5013], ["Ga", 0.5, 0.0, 0.5013], ["Ga", 0.6667, 0.3333, 0.5013], ["Ga", 0.8333, 0.6667, 0.5013], ["Ga", 0.8333, 0.1667, 0.5013], ["N", 0.1667, 0.6667, 0.4873], ["N", 0.3333, 1.0, 0.4873], ["N", 0.1667, 0.1667, 0.4873], ["N", 0.3333, 0.5, 0.4873], ["N", 0.5, 0.8333, 0.4873], ["N", 0.5, 0.3333, 0.4873], ["N", 0.6667, 0.6667, 0.4873], ["N", 0.8333, 1.0, 0.4873], ["N", 0.6667, 0.1667, 0.4873], ["N", 0.8333, 0.5, 0.4873], ["N", 0.0, 0.8333, 0.4873], ["N", 1.0, 0.3333, 0.4873], ["Ga", 0.1667, 0.6667, 0.4444], ["Ga", 0.3333, 1.0, 0.4444], ["Ga", 0.1667, 0.1667, 0.4444], ["Ga", 0.3333, 0.5, 0.4444], ["Ga", 0.5, 0.8333, 0.4444], ["Ga", 0.5, 0.3333, 0.4444], ["Ga", 0.6667, 0.6667, 0.4444], ["Ga", 0.8333, 1.0, 0.4444], ["Ga", 0.6667, 0.1667, 0.4444], ["Ga", 0.8333, 0.5, 0.4444], ["Ga", 0.0, 0.8333, 0.4444], ["Ga", 1.0, 0.3333, 0.4444], ["N", 0.0, 0.5, 0.4304], ["N", 0.1667, 0.8333, 0.4304], ["N", 0.0, 0.0, 0.4304], ["N", 0.1667, 0.3333, 0.4304], ["N", 0.3333, 0.6667, 0.4304], ["N", 0.3333, 0.1667, 0.4304], ["N", 0.5, 0.5, 0.4304], ["N", 0.6667, 0.8333, 0.4304], ["N", 0.5, 0.0, 0.4304], ["N", 0.6667, 0.3333, 0.4304], ["N", 0.8333, 0.6667, 0.4304], ["N", 0.8333, 0.1667, 0.4304], ["Ga", 0.0, 0.5, 0.3874], ["Ga", 0.1667, 0.8333, 0.3874], ["Ga", 0.0, 0.0, 0.3874], ["Ga", 0.1667, 0.3333, 0.3874], ["Ga", 0.3333, 0.6667, 0.3874], ["Ga", 0.3333, 0.1667, 0.3874], ["Ga", 0.5, 0.5, 0.3874], ["Ga", 0.6667, 0.8333, 0.3874], ["Ga", 0.5, 0.0, 0.3874], ["Ga", 0.6667, 0.3333, 0.3874], ["Ga", 0.8333, 0.6667, 0.3874], ["Ga", 0.8333, 0.1667, 0.3874], ["N", 0.1667, 0.6667, 0.3734], ["N", 0.3333, 1.0, 0.3734], ["N", 0.1667, 0.1667, 0.3734], ["N", 0.3333, 0.5, 0.3734], ["N", 0.5, 0.8333, 0.3734], ["N", 0.5, 0.3333, 0.3734], ["N", 0.6667, 0.6667, 0.3734], ["N", 0.8333, 1.0, 0.3734], ["N", 0.6667, 0.1667, 0.3734], ["N", 0.8333, 0.5, 0.3734], ["N", 0.0, 0.8333, 0.3734], ["N", 1.0, 0.3333, 0.3734], ["H", 0.3333, 1.0, 0.351], ["H", 0.1667, 0.1667, 0.351], ["H", 0.3333, 0.5, 0.351], ["H", 0.5, 0.8333, 0.351], ["H", 0.6667, 0.6667, 0.351], ["H", 0.6667, 0.1667, 0.351], ["H", 0.8333, 0.5, 0.351], ["H", 0.0, 0.8333, 0.351], ["H", 1.0, 0.3333, 0.351], ["Ga", 0.0105, 0.5095, 0.9988], ["Ga", 0.1722, 0.8372, 0.999], ["Ga", 0.0097, 0.0027, 0.9986], ["Ga", 0.1767, 0.3309, 0.9988], ["Ga", 0.346, 0.6667, 0.9996], ["Ga", 0.3414, 0.1679, 0.9972], ["Ga", 0.5058, 0.4966, 0.0016], ["Ga", 0.6749, 0.8323, 0.0117], ["Ga", 0.4982, 0.9981, 0.0011], ["Ga", 0.6705, 0.3282, 0.9988], ["Ga", 0.8371, 0.669, 0.0028], ["Ga", 0.8327, 0.1605, 0.992], ["N", 0.1795, 0.672, 0.0134], ["N", 0.335, 0.9997, 0.0146], ["N", 0.1735, 0.167, 0.014], ["N", 0.3383, 0.4988, 0.014], ["N", 0.5069, 0.8344, 0.0152], ["N", 0.5076, 0.3318, 0.0146], ["N", 0.6689, 0.6635, 0.0171], ["N", 0.8412, 0.0035, 0.0129], ["N", 0.6723, 0.1626, 0.0125], ["N", 0.8384, 0.4992, 0.0132], ["N", 0.0056, 0.8352, 0.0144], ["N", 0.0028, 0.3316, 0.0097], ["Ga", 0.168, 0.6678, 0.0564], ["Ga", 0.3328, 0.0005, 0.0568], ["Ga", 0.1687, 0.1672, 0.0564], ["Ga", 0.3333, 0.4994, 0.0569], ["Ga", 0.4978, 0.8335, 0.0585], ["Ga", 0.5005, 0.3316, 0.0568], ["Ga", 0.6664, 0.6633, 0.0595], ["Ga", 0.8385, 0.0054, 0.0573], ["Ga", 0.6684, 0.1666, 0.0558], ["Ga", 0.8336, 0.4986, 0.0565], ["Ga", 0.0018, 0.8346, 0.057], ["Ga", 0.0001, 0.3327, 0.0548], ["N", 0.0, 0.5, 0.071], ["N", 0.1667, 0.8333, 0.071], ["N", 0.0, 0.0, 0.071], ["N", 0.1667, 0.3333, 0.071], ["N", 0.3333, 0.6667, 0.071], ["N", 0.3333, 0.1667, 0.071], ["N", 0.5, 0.5, 0.071], ["N", 0.6667, 0.8333, 0.071], ["N", 0.5, 0.0, 0.071], ["N", 0.6667, 0.3333, 0.071], ["N", 0.8333, 0.6667, 0.071], ["N", 0.8333, 0.1667, 0.071], ["Ga", 0.0, 0.5, 0.1139], ["Ga", 0.1667, 0.8333, 0.1139], ["Ga", 0.0, 0.0, 0.1139], ["Ga", 0.1667, 0.3333, 0.1139], ["Ga", 0.3333, 0.6667, 0.1139], ["Ga", 0.3333, 0.1667, 0.1139], ["Ga", 0.5, 0.5, 0.1139], ["Ga", 0.6667, 0.8333, 0.1139], ["Ga", 0.5, 0.0, 0.1139], ["Ga", 0.6667, 0.3333, 0.1139], ["Ga", 0.8333, 0.6667, 0.1139], ["Ga", 0.8333, 0.1667, 0.1139], ["N", 0.1667, 0.6667, 0.1279], ["N", 0.3333, 1.0, 0.1279], ["N", 0.1667, 0.1667, 0.1279], ["N", 0.3333, 0.5, 0.1279], ["N", 0.5, 0.8333, 0.1279], ["N", 0.5, 0.3333, 0.1279], ["N", 0.6667, 0.6667, 0.1279], ["N", 0.8333, 1.0, 0.1279], ["N", 0.6667, 0.1667, 0.1279], ["N", 0.8333, 0.5, 0.1279], ["N", 0.0, 0.8333, 0.1279], ["N", 1.0, 0.3333, 0.1279], ["Ga", 0.1667, 0.6667, 0.1709], ["Ga", 0.3333, 1.0, 0.1709], ["Ga", 0.1667, 0.1667, 0.1709], ["Ga", 0.3333, 0.5, 0.1709], ["Ga", 0.5, 0.8333, 0.1709], ["Ga", 0.5, 0.3333, 0.1709], ["Ga", 0.6667, 0.6667, 0.1709], ["Ga", 0.8333, 1.0, 0.1709], ["Ga", 0.6667, 0.1667, 0.1709], ["Ga", 0.8333, 0.5, 0.1709], ["Ga", 0.0, 0.8333, 0.1709], ["Ga", 1.0, 0.3333, 0.1709], ["N", 0.0, 0.5, 0.1849], ["N", 0.1667, 0.8333, 0.1849], ["N", 0.0, 0.0, 0.1849], ["N", 0.1667, 0.3333, 0.1849], ["N", 0.3333, 0.6667, 0.1849], ["N", 0.3333, 0.1667, 0.1849], ["N", 0.5, 0.5, 0.1849], ["N", 0.6667, 0.8333, 0.1849], ["N", 0.5, 0.0, 0.1849], ["N", 0.6667, 0.3333, 0.1849], ["N", 0.8333, 0.6667, 0.1849], ["N", 0.8333, 0.1667, 0.1849], ["Ga", 0.0, 0.5, 0.2278], ["Ga", 0.1667, 0.8333, 0.2278], ["Ga", 0.0, 0.0, 0.2278], ["Ga", 0.1667, 0.3333, 0.2278], ["Ga", 0.3333, 0.6667, 0.2278], ["Ga", 0.3333, 0.1667, 0.2278], ["Ga", 0.5, 0.5, 0.2278], ["Ga", 0.6667, 0.8333, 0.2278], ["Ga", 0.5, 0.0, 0.2278], ["Ga", 0.6667, 0.3333, 0.2278], ["Ga", 0.8333, 0.6667, 0.2278], ["Ga", 0.8333, 0.1667, 0.2278], ["N", 0.1667, 0.6667, 0.2418], ["N", 0.3333, 1.0, 0.2418], ["N", 0.1667, 0.1667, 0.2418], ["N", 0.3333, 0.5, 0.2418], ["N", 0.5, 0.8333, 0.2418], ["N", 0.5, 0.3333, 0.2418], ["N", 0.6667, 0.6667, 0.2418], ["N", 0.8333, 1.0, 0.2418], ["N", 0.6667, 0.1667, 0.2418], ["N", 0.8333, 0.5, 0.2418], ["N", 0.0, 0.8333, 0.2418], ["N", 1.0, 0.3333, 0.2418], ["H", 0.3333, 1.0, 0.2642], ["H", 0.1667, 0.1667, 0.2642], ["H", 0.3333, 0.5, 0.2642], ["H", 0.5, 0.8333, 0.2642], ["H", 0.6667, 0.6667, 0.2642], ["H", 0.6667, 0.1667, 0.2642], ["H", 0.8333, 0.5, 0.2642], ["H", 0.0, 0.8333, 0.2642], ["H", 1.0, 0.3333, 0.2642], ["Lu", 0.0318, 0.2659, 0.7386], ["O", 0.4603, 0.469, 0.6547], ["O", 0.2243, 0.5384, 0.9145], ["O", 0.6874, 0.8618, 0.6564], ["O", 0.5763, 0.9794, 0.9078], ["Lu", 0.5605, 0.6629, 0.6771], ["Lu", 0.6831, 0.6394, 0.8747], ["O", 0.2722, 0.327, 0.8954], ["O", 0.0403, 0.7886, 0.7607], ["O", 0.7023, 0.6516, 0.7943], ["O", 0.6376, 0.7626, 0.8437], ["O", 0.5606, 0.463, 0.9023], ["Lu", 0.3714, 0.0747, 0.8109], ["O", 0.5354, 0.2435, 0.8331], ["O", 0.355, 0.6241, 0.8451], ["Y", 0.801, 0.1405, 0.8988], ["Lu", 0.3239, 0.3009, 0.7559], ["O", 0.4615, 0.0138, 0.7702], ["O", 0.9434, 0.9509, 0.7963], ["O", 0.5406, 0.8686, 0.7129], ["O", 0.7382, 0.023, 0.8563], ["O", 0.2595, 0.9811, 0.7285], ["Y", 0.612, 0.8848, 0.9444], ["Y", 0.744, 0.9245, 0.8117], ["O", 0.0196, 0.0058, 0.9585], ["Lu", 0.4795, 0.1492, 0.7339], ["O", 0.6324, 0.6722, 0.72], ["Y", 0.8878, 0.4789, 0.874], ["O", 0.9787, 0.3506, 0.8967], ["O", 0.9564, 0.3814, 0.7619], ["O", 0.3202, 0.1921, 0.6539], ["Lu", 0.198, 0.1542, 0.9311], ["Lu", 0.1769, 0.4361, 0.8722], ["Lu", 0.8541, 0.3421, 0.6835], ["O", 0.265, 0.1398, 0.8431], ["Lu", 0.4286, 0.2992, 0.8707], ["O", 0.5281, 0.483, 0.8417], ["Lu", 0.7469, 0.292, 0.7736], ["O", 0.4544, 0.9488, 0.8367], ["N", 0.1801, 0.1996, 0.7179], ["Lu", 0.2604, 0.8434, 0.761], ["N", 0.0503, 0.161, 0.6491], ["Lu", 0.0062, 0.5817, 0.749], ["O", 0.0441, 0.5407, 0.9586], ["O", 0.7413, 0.1062, 0.792], ["Lu", 0.2428, 0.7335, 0.836], ["O", 0.075, 0.9696, 0.9003], ["O", 0.8875, 0.5345, 0.7103], ["Lu", 0.6513, 0.537, 0.7507], ["Lu", 0.6656, 0.9935, 0.7492], ["Lu", 0.048, 0.4178, 0.8066], ["N", 0.8268, 0.1398, 0.9494], ["Lu", 0.22, 0.9632, 0.8734], ["O", 0.1636, 0.6474, 0.7912], ["Lu", 0.0339, 0.3644, 0.9413], ["O", 0.7081, 0.3548, 0.6533], ["O", 0.6945, 0.192, 0.7306], ["N", 0.1566, 0.3132, 0.7786], ["O", 0.2462, 0.107, 0.779], ["O", 0.815, 0.6844, 0.9636], ["Lu", 0.6723, 0.4496, 0.8155], ["O", 0.873, 0.0498, 0.7304], ["Lu", 0.4413, 0.6666, 0.7388], ["Y", 0.2036, 0.6263, 0.6836], ["Lu", 0.2247, 0.3269, 0.6805], ["O", 0.8249, 0.5252, 0.7751], ["Lu", 0.6934, 0.5002, 0.9394], ["O", 0.6757, 0.3194, 0.9577], ["Y", 0.5262, 0.324, 0.6737], ["O", 0.4681, 0.0987, 0.6866], ["O", 0.3495, 0.5456, 0.6993], ["O", 0.7668, 0.654, 0.6547], ["Y", 0.9835, 0.8173, 0.9353], ["O", 0.0735, 0.5385, 0.8485], ["N", 0.3595, 0.1689, 0.9572], ["O", 0.5325, 0.512, 0.9623], ["O", 0.3932, 0.7299, 0.6549], ["O", 0.1623, 0.8726, 0.8258], ["N", 0.1566, 0.8088, 0.6614], ["Y", 0.4, 0.5101, 0.9284], ["O", 0.2645, 0.7982, 0.8855], ["Y", 0.1172, 0.154, 0.8135], ["O", 0.5581, 0.3151, 0.7735], ["Y", 0.9402, 0.7473, 0.8046], ["O", 0.1977, 0.3341, 0.9573], ["Lu", 0.5553, 0.9683, 0.6734], ["O", 0.0618, 0.3764, 0.6975], ["O", 0.4781, 0.9631, 0.961], ["Lu", 0.5081, 0.1368, 0.9345], ["O", 0.8268, 0.6071, 0.8444], ["O", 0.3805, 0.1238, 0.8977], ["O", 0.5771, 0.7286, 0.9062], ["O", 0.7133, 0.2631, 0.8806], ["O", 0.4535, 0.5163, 0.7666], ["Lu", 0.5215, 0.8367, 0.8709], ["Lu", 0.8845, 0.0235, 0.6807], ["O", 0.0022, 0.5144, 0.6561], ["Y", 0.0511, 0.9825, 0.7442], ["O", 0.5659, 0.8061, 0.7782], ["Lu", 0.9385, 0.6969, 0.6796], ["O", 0.4011, 0.6891, 0.9595], ["O", 0.85, 0.6222, 0.9049], ["O", 0.9864, 0.8973, 0.6973], ["O", 0.2312, 0.6863, 0.7308], ["N", 0.7715, 0.1344, 0.6624], ["O", 0.8185, 0.3565, 0.8198], ["Lu", 0.6665, 0.156, 0.8389], ["O", 0.5064, 0.3526, 0.7198], ["Lu", 0.4947, 0.6129, 0.8113], ["Y", 0.2499, 0.7267, 0.9337], ["Y", 0.2221, 0.0101, 0.6835], ["O", 0.1583, 0.8291, 0.9582], ["O", 0.0639, 0.2843, 0.8388]]}, "structure_after_r2scan": {"lattice_angstrom": [[9.567, 5.524, 0.0], [-9.567, 5.524, 0.0], [0.0, 0.0, 45.604]], "sites_fractional": [["Ga", 0.9995, 0.5015, 0.6152], ["Ga", 0.1564, 0.8242, 0.6204], ["Ga", 0.0065, 0.0196, 0.6164], ["Ga", 0.1418, 0.3075, 0.6158], ["Ga", 0.3364, 0.6739, 0.6158], ["Ga", 0.3294, 0.1697, 0.6138], ["Ga", 0.4882, 0.4941, 0.6147], ["Ga", 0.6708, 0.8387, 0.6155], ["Ga", 0.4974, 0.0039, 0.6052], ["Ga", 0.6753, 0.34, 0.6137], ["Ga", 0.8185, 0.6665, 0.6158], ["Ga", 0.8246, 0.1592, 0.622], ["N", 0.1679, 0.6691, 0.6017], ["N", 0.3247, 0.9965, 0.6024], ["N", 0.1706, 0.1676, 0.5973], ["N", 0.3181, 0.4936, 0.6033], ["N", 0.5032, 0.8375, 0.6002], ["N", 0.5022, 0.3339, 0.6013], ["N", 0.6528, 0.665, 0.6006], ["N", 0.8324, 0.0032, 0.6015], ["N", 0.6672, 0.1695, 0.6006], ["N", 0.8367, 0.5095, 0.6006], ["N", 0.9945, 0.8381, 0.6042], ["N", 0.9868, 0.3271, 0.6023], ["Ga", 0.1667, 0.6673, 0.5591], ["Ga", 0.3285, 0.999, 0.558], ["Ga", 0.1664, 0.1668, 0.5565], ["Ga", 0.3299, 0.4981, 0.5595], ["Ga", 0.5009, 0.8314, 0.5572], ["Ga", 0.5006, 0.3337, 0.5584], ["Ga", 0.6652, 0.6666, 0.5583], ["Ga", 0.8338, 0.0014, 0.5591], ["Ga", 0.6707, 0.1697, 0.5577], ["Ga", 0.8348, 0.5024, 0.5583], ["Ga", 0.9994, 0.8348, 0.5602], ["Ga", 0.9978, 0.332, 0.5594], ["N", 0.0, 0.5, 0.5443], ["N", 0.1667, 0.8333, 0.5443], ["N", 0.0, 0.0, 0.5443], ["N", 0.1667, 0.3333, 0.5443], ["N", 0.3333, 0.6667, 0.5443], ["N", 0.3333, 0.1667, 0.5443], ["N", 0.5, 0.5, 0.5443], ["N", 0.6667, 0.8333, 0.5443], ["N", 0.5, 0.0, 0.5443], ["N", 0.6667, 0.3333, 0.5443], ["N", 0.8333, 0.6667, 0.5443], ["N", 0.8333, 0.1667, 0.5443], ["Ga", 0.0, 0.5, 0.5013], ["Ga", 0.1667, 0.8333, 0.5013], ["Ga", 0.0, 0.0, 0.5013], ["Ga", 0.1667, 0.3333, 0.5013], ["Ga", 0.3333, 0.6667, 0.5013], ["Ga", 0.3333, 0.1667, 0.5013], ["Ga", 0.5, 0.5, 0.5013], ["Ga", 0.6667, 0.8333, 0.5013], ["Ga", 0.5, 0.0, 0.5013], ["Ga", 0.6667, 0.3333, 0.5013], ["Ga", 0.8333, 0.6667, 0.5013], ["Ga", 0.8333, 0.1667, 0.5013], ["N", 0.1667, 0.6667, 0.4873], ["N", 0.3333, 1.0, 0.4873], ["N", 0.1667, 0.1667, 0.4873], ["N", 0.3333, 0.5, 0.4873], ["N", 0.5, 0.8333, 0.4873], ["N", 0.5, 0.3333, 0.4873], ["N", 0.6667, 0.6667, 0.4873], ["N", 0.8333, 1.0, 0.4873], ["N", 0.6667, 0.1667, 0.4873], ["N", 0.8333, 0.5, 0.4873], ["N", 0.0, 0.8333, 0.4873], ["N", 1.0, 0.3333, 0.4873], ["Ga", 0.1667, 0.6667, 0.4444], ["Ga", 0.3333, 1.0, 0.4444], ["Ga", 0.1667, 0.1667, 0.4444], ["Ga", 0.3333, 0.5, 0.4444], ["Ga", 0.5, 0.8333, 0.4444], ["Ga", 0.5, 0.3333, 0.4444], ["Ga", 0.6667, 0.6667, 0.4444], ["Ga", 0.8333, 1.0, 0.4444], ["Ga", 0.6667, 0.1667, 0.4444], ["Ga", 0.8333, 0.5, 0.4444], ["Ga", 0.0, 0.8333, 0.4444], ["Ga", 1.0, 0.3333, 0.4444], ["N", 0.0, 0.5, 0.4304], ["N", 0.1667, 0.8333, 0.4304], ["N", 0.0, 0.0, 0.4304], ["N", 0.1667, 0.3333, 0.4304], ["N", 0.3333, 0.6667, 0.4304], ["N", 0.3333, 0.1667, 0.4304], ["N", 0.5, 0.5, 0.4304], ["N", 0.6667, 0.8333, 0.4304], ["N", 0.5, 0.0, 0.4304], ["N", 0.6667, 0.3333, 0.4304], ["N", 0.8333, 0.6667, 0.4304], ["N", 0.8333, 0.1667, 0.4304], ["Ga", 0.0, 0.5, 0.3874], ["Ga", 0.1667, 0.8333, 0.3874], ["Ga", 0.0, 0.0, 0.3874], ["Ga", 0.1667, 0.3333, 0.3874], ["Ga", 0.3333, 0.6667, 0.3874], ["Ga", 0.3333, 0.1667, 0.3874], ["Ga", 0.5, 0.5, 0.3874], ["Ga", 0.6667, 0.8333, 0.3874], ["Ga", 0.5, 0.0, 0.3874], ["Ga", 0.6667, 0.3333, 0.3874], ["Ga", 0.8333, 0.6667, 0.3874], ["Ga", 0.8333, 0.1667, 0.3874], ["N", 0.1667, 0.6667, 0.3734], ["N", 0.3333, 1.0, 0.3734], ["N", 0.1667, 0.1667, 0.3734], ["N", 0.3333, 0.5, 0.3734], ["N", 0.5, 0.8333, 0.3734], ["N", 0.5, 0.3333, 0.3734], ["N", 0.6667, 0.6667, 0.3734], ["N", 0.8333, 1.0, 0.3734], ["N", 0.6667, 0.1667, 0.3734], ["N", 0.8333, 0.5, 0.3734], ["N", 0.0, 0.8333, 0.3734], ["N", 1.0, 0.3333, 0.3734], ["H", 0.3333, 1.0, 0.351], ["H", 0.1667, 0.1667, 0.351], ["H", 0.3333, 0.5, 0.351], ["H", 0.5, 0.8333, 0.351], ["H", 0.6667, 0.6667, 0.351], ["H", 0.6667, 0.1667, 0.351], ["H", 0.8333, 0.5, 0.351], ["H", 0.0, 0.8333, 0.351], ["H", 1.0, 0.3333, 0.351], ["Ga", 0.0068, 0.5075, 0.9989], ["Ga", 0.1696, 0.836, 0.999], ["Ga", 0.0072, 0.0008, 0.9988], ["Ga", 0.1734, 0.3294, 0.999], ["Ga", 0.3423, 0.6658, 0.9995], ["Ga", 0.3396, 0.1674, 0.997], ["Ga", 0.5032, 0.4963, 0.0017], ["Ga", 0.6731, 0.8316, 0.0114], ["Ga", 0.4961, 0.9985, 0.0015], ["Ga", 0.6682, 0.3274, 0.9991], ["Ga", 0.8353, 0.668, 0.0028], ["Ga", 0.8274, 0.1568, 0.9921], ["N", 0.1764, 0.6705, 0.0134], ["N", 0.3323, 0.9987, 0.0147], ["N", 0.1714, 0.166, 0.014], ["N", 0.3355, 0.4982, 0.0141], ["N", 0.5046, 0.8333, 0.0151], ["N", 0.5057, 0.3319, 0.0147], ["N", 0.6673, 0.663, 0.0171], ["N", 0.8394, 0.0023, 0.0133], ["N", 0.6699, 0.1622, 0.013], ["N", 0.8362, 0.4984, 0.0135], ["N", 0.0036, 0.8339, 0.0147], ["N", 0.9999, 0.3302, 0.01], ["Ga", 0.1677, 0.6677, 0.0562], ["Ga", 0.3322, 0.0004, 0.0567], ["Ga", 0.1685, 0.1671, 0.0562], ["Ga", 0.3329, 0.4992, 0.0567], ["Ga", 0.4976, 0.8334, 0.0582], ["Ga", 0.5003, 0.3316, 0.0566], ["Ga", 0.6663, 0.6634, 0.0592], ["Ga", 0.8384, 0.0053, 0.0571], ["Ga", 0.6682, 0.1667, 0.0558], ["Ga", 0.8334, 0.4986, 0.0565], ["Ga", 0.0016, 0.8344, 0.0569], ["Ga", 0.9997, 0.3324, 0.0546], ["N", 0.0, 0.5, 0.071], ["N", 0.1667, 0.8333, 0.071], ["N", 0.0, 0.0, 0.071], ["N", 0.1667, 0.3333, 0.071], ["N", 0.3333, 0.6667, 0.071], ["N", 0.3333, 0.1667, 0.071], ["N", 0.5, 0.5, 0.071], ["N", 0.6667, 0.8333, 0.071], ["N", 0.5, 0.0, 0.071], ["N", 0.6667, 0.3333, 0.071], ["N", 0.8333, 0.6667, 0.071], ["N", 0.8333, 0.1667, 0.071], ["Ga", 0.0, 0.5, 0.1139], ["Ga", 0.1667, 0.8333, 0.1139], ["Ga", 0.0, 0.0, 0.1139], ["Ga", 0.1667, 0.3333, 0.1139], ["Ga", 0.3333, 0.6667, 0.1139], ["Ga", 0.3333, 0.1667, 0.1139], ["Ga", 0.5, 0.5, 0.1139], ["Ga", 0.6667, 0.8333, 0.1139], ["Ga", 0.5, 0.0, 0.1139], ["Ga", 0.6667, 0.3333, 0.1139], ["Ga", 0.8333, 0.6667, 0.1139], ["Ga", 0.8333, 0.1667, 0.1139], ["N", 0.1667, 0.6667, 0.1279], ["N", 0.3333, 1.0, 0.1279], ["N", 0.1667, 0.1667, 0.1279], ["N", 0.3333, 0.5, 0.1279], ["N", 0.5, 0.8333, 0.1279], ["N", 0.5, 0.3333, 0.1279], ["N", 0.6667, 0.6667, 0.1279], ["N", 0.8333, 1.0, 0.1279], ["N", 0.6667, 0.1667, 0.1279], ["N", 0.8333, 0.5, 0.1279], ["N", 0.0, 0.8333, 0.1279], ["N", 1.0, 0.3333, 0.1279], ["Ga", 0.1667, 0.6667, 0.1709], ["Ga", 0.3333, 1.0, 0.1709], ["Ga", 0.1667, 0.1667, 0.1709], ["Ga", 0.3333, 0.5, 0.1709], ["Ga", 0.5, 0.8333, 0.1709], ["Ga", 0.5, 0.3333, 0.1709], ["Ga", 0.6667, 0.6667, 0.1709], ["Ga", 0.8333, 1.0, 0.1709], ["Ga", 0.6667, 0.1667, 0.1709], ["Ga", 0.8333, 0.5, 0.1709], ["Ga", 0.0, 0.8333, 0.1709], ["Ga", 1.0, 0.3333, 0.1709], ["N", 0.0, 0.5, 0.1849], ["N", 0.1667, 0.8333, 0.1849], ["N", 0.0, 0.0, 0.1849], ["N", 0.1667, 0.3333, 0.1849], ["N", 0.3333, 0.6667, 0.1849], ["N", 0.3333, 0.1667, 0.1849], ["N", 0.5, 0.5, 0.1849], ["N", 0.6667, 0.8333, 0.1849], ["N", 0.5, 0.0, 0.1849], ["N", 0.6667, 0.3333, 0.1849], ["N", 0.8333, 0.6667, 0.1849], ["N", 0.8333, 0.1667, 0.1849], ["Ga", 0.0, 0.5, 0.2278], ["Ga", 0.1667, 0.8333, 0.2278], ["Ga", 0.0, 0.0, 0.2278], ["Ga", 0.1667, 0.3333, 0.2278], ["Ga", 0.3333, 0.6667, 0.2278], ["Ga", 0.3333, 0.1667, 0.2278], ["Ga", 0.5, 0.5, 0.2278], ["Ga", 0.6667, 0.8333, 0.2278], ["Ga", 0.5, 0.0, 0.2278], ["Ga", 0.6667, 0.3333, 0.2278], ["Ga", 0.8333, 0.6667, 0.2278], ["Ga", 0.8333, 0.1667, 0.2278], ["N", 0.1667, 0.6667, 0.2418], ["N", 0.3333, 1.0, 0.2418], ["N", 0.1667, 0.1667, 0.2418], ["N", 0.3333, 0.5, 0.2418], ["N", 0.5, 0.8333, 0.2418], ["N", 0.5, 0.3333, 0.2418], ["N", 0.6667, 0.6667, 0.2418], ["N", 0.8333, 1.0, 0.2418], ["N", 0.6667, 0.1667, 0.2418], ["N", 0.8333, 0.5, 0.2418], ["N", 0.0, 0.8333, 0.2418], ["N", 1.0, 0.3333, 0.2418], ["H", 0.3333, 1.0, 0.2642], ["H", 0.1667, 0.1667, 0.2642], ["H", 0.3333, 0.5, 0.2642], ["H", 0.5, 0.8333, 0.2642], ["H", 0.6667, 0.6667, 0.2642], ["H", 0.6667, 0.1667, 0.2642], ["H", 0.8333, 0.5, 0.2642], ["H", 0.0, 0.8333, 0.2642], ["H", 1.0, 0.3333, 0.2642], ["Lu", 0.0113, 0.2505, 0.7395], ["O", 0.4596, 0.4685, 0.655], ["O", 0.2126, 0.5291, 0.9147], ["O", 0.6827, 0.8578, 0.6567], ["O", 0.5588, 0.9672, 0.9079], ["Lu", 0.5527, 0.6604, 0.678], ["Lu", 0.6687, 0.6275, 0.875], ["O", 0.2584, 0.3185, 0.8961], ["O", 0.0234, 0.775, 0.7607], ["O", 0.6817, 0.6372, 0.7948], ["O", 0.626, 0.752, 0.8438], ["O", 0.5464, 0.4511, 0.9029], ["Lu", 0.3571, 0.0646, 0.811], ["O", 0.5183, 0.2316, 0.8347], ["O", 0.3426, 0.6191, 0.8469], ["Y", 0.7898, 0.1309, 0.8992], ["Lu", 0.3039, 0.2862, 0.7572], ["O", 0.4455, 0.0027, 0.7704], ["O", 0.9243, 0.9339, 0.7967], ["O", 0.5268, 0.8565, 0.7128], ["O", 0.7223, 0.0111, 0.8571], ["O", 0.2434, 0.9679, 0.7282], ["Y", 0.5985, 0.8776, 0.9444], ["Y", 0.7274, 0.912, 0.8116], ["O", 0.0162, 0.9987, 0.959], ["Lu", 0.4625, 0.1373, 0.734], ["O", 0.617, 0.66, 0.7209], ["Y", 0.8722, 0.4672, 0.8738], ["O", 0.965, 0.3408, 0.8968], ["O", 0.9368, 0.3665, 0.7628], ["O", 0.3153, 0.1885, 0.6539], ["Lu", 0.1913, 0.1477, 0.9312], ["Lu", 0.1643, 0.4263, 0.8724], ["Lu", 0.8493, 0.3381, 0.6828], ["O", 0.249, 0.1305, 0.8432], ["Lu", 0.4114, 0.2877, 0.8712], ["O", 0.5105, 0.4725, 0.8425], ["Lu", 0.7268, 0.2776, 0.7744], ["O", 0.4354, 0.9367, 0.8384], ["N", 0.1645, 0.1874, 0.7185], ["Lu", 0.244, 0.8319, 0.7616], ["N", 0.0466, 0.158, 0.6494], ["Lu", 0.9895, 0.5671, 0.7493], ["O", 0.0356, 0.534, 0.9587], ["O", 0.7224, 0.0931, 0.7931], ["Lu", 0.2231, 0.7221, 0.8365], ["O", 0.0571, 0.966, 0.9003], ["O", 0.8832, 0.5275, 0.7092], ["Lu", 0.6302, 0.5232, 0.7515], ["Lu", 0.6478, 0.9815, 0.7494], ["Lu", 0.0297, 0.402, 0.8072], ["N", 0.817, 0.1314, 0.95], ["Lu", 0.1983, 0.9538, 0.8733], ["O", 0.145, 0.6336, 0.7918], ["Lu", 0.0248, 0.3572, 0.9412], ["O", 0.7023, 0.3547, 0.6536], ["O", 0.6767, 0.1788, 0.7313], ["N", 0.1334, 0.2936, 0.7795], ["O", 0.2255, 0.089, 0.7791], ["O", 0.8111, 0.6792, 0.9638], ["Lu", 0.6526, 0.4367, 0.816], ["O", 0.8552, 0.0351, 0.7312], ["Lu", 0.4232, 0.6553, 0.7393], ["Y", 0.1954, 0.6236, 0.6837], ["Lu", 0.2133, 0.3205, 0.6822], ["O", 0.8061, 0.5119, 0.7751], ["Lu", 0.6839, 0.4958, 0.9396], ["O", 0.6706, 0.3178, 0.9582], ["Y", 0.5185, 0.319, 0.6743], ["O", 0.4557, 0.0902, 0.6864], ["O", 0.3384, 0.5413, 0.6987], ["O", 0.7621, 0.6514, 0.6546], ["Y", 0.9753, 0.8103, 0.9348], ["O", 0.0578, 0.5245, 0.8487], ["N", 0.3566, 0.1682, 0.9572], ["O", 0.527, 0.5146, 0.9626], ["O", 0.387, 0.7323, 0.655], ["O", 0.1449, 0.8623, 0.8254], ["N", 0.1426, 0.8022, 0.6616], ["Y", 0.3897, 0.5036, 0.9285], ["O", 0.2207, 0.7789, 0.8865], ["Y", 0.0966, 0.1366, 0.8143], ["O", 0.5351, 0.3001, 0.7748], ["Y", 0.9219, 0.7322, 0.8044], ["O", 0.1902, 0.3289, 0.9577], ["Lu", 0.5439, 0.9606, 0.6738], ["O", 0.0496, 0.3639, 0.6988], ["O", 0.4763, 0.9663, 0.9618], ["Lu", 0.5022, 0.134, 0.9339], ["O", 0.8103, 0.5948, 0.8445], ["O", 0.3607, 0.111, 0.8984], ["O", 0.5682, 0.7207, 0.9067], ["O", 0.6969, 0.251, 0.8826], ["O", 0.432, 0.5043, 0.7673], ["Lu", 0.5126, 0.8262, 0.8706], ["Lu", 0.8783, 0.023, 0.6809], ["O", 0.0056, 0.5003, 0.6553], ["Y", 0.0355, 0.9702, 0.7447], ["O", 0.5478, 0.7945, 0.7785], ["Lu", 0.9289, 0.6962, 0.6806], ["O", 0.3903, 0.6856, 0.9594], ["O", 0.8374, 0.6153, 0.9047], ["O", 0.9743, 0.8929, 0.6975], ["O", 0.2178, 0.6748, 0.7314], ["N", 0.7624, 0.1289, 0.6623], ["O", 0.8, 0.3441, 0.8211], ["Lu", 0.6489, 0.1437, 0.8402], ["O", 0.4898, 0.3415, 0.7202], ["Lu", 0.4765, 0.6017, 0.8119], ["Y", 0.2347, 0.7172, 0.933], ["Y", 0.2105, 0.0069, 0.6836], ["O", 0.1499, 0.8228, 0.9586], ["O", 0.0491, 0.271, 0.8397]]}, "definitions": "The barrier for holes is the channel's valence edge less the insulator's, and that for electrons is the insulator's conduction edge less the channel's. By our own rule, the glass's valence edge passes over one filled level for every 20 anions, which in oxides usually puts it 0.2 to 0.7 eV under the highest, and with nitrogen can put it further. Its conduction edge passes over up to as many empty levels that are spread over fewer than ten atoms.", "run_times": ["r²SCAN and HSE06 on the channel's crystal (4 atoms): 11 s on 16 vCPUs (Intel Xeon).", "melt, quench and vibrations of the glass with PET-MAD, 6 runs (97 atoms): 1,347 to 1,767 s each on 4 vCPUs (AMD EPYC).", "r²SCAN relaxation of the glass in the DFT code, 6 runs (97 atoms): 278 to 1,347 s each on 16 vCPUs (Intel Xeon).", "levels of the glass in the DFT code, once with HSE06 and twice with dielectric-dependent PBE0, 6 runs (97 atoms): 680 to 1,071 s each on 16 vCPUs (Intel Xeon).", "melt and quench of the insulator on the channel with PET-MAD, 10 runs (281 atoms): 1,220 to 1,820 s each on 16 vCPUs (AMD EPYC).", "r²SCAN relaxation of the stack in the DFT code, 10 runs (371 atoms): 528 to 1,780 s each on 16 vCPUs (Intel Xeon)."]}